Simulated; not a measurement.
{"defect": "a vacancy of Ga", "place": "3.3 Å into the GaAs from interface 2, the lower (110) face of GaAs under HfO₂", "stack": "HfO₂ on GaAs(110)", "series": ["the Ga vacancy in a stack of HfO₂ on GaAs(110), by its depth at interface 2, the lower (110) face of GaAs under HfO₂"], "model": "The clean cell has 217 atoms and is 11.3 × 12.0 Å in the plane. It repeats 16 Å of GaAs and 11 Å of amorphous HfO₂, with no vacuum. The cell is a periodic stack of 16 Å of GaAs(110), at its own r²SCAN lattice in the plane, and 11 Å of amorphous HfO₂, of about 9.7 g/cm³. The channel's two faces have 10 As–Hf, 10 Ga–O, 2 Ga–H and 2 As–H bonds. The film has just enough oxygen to close every shell. The learned potentials NEP89 and PET-MAD melted the film and cooled it over about 160 ps, with restraints that kept the faces' chosen bonds, the layers and a small dipole, and kept it from crystallising. It was chosen from several such quenches for a clean gap and a weak field in the channel, in r²SCAN. r²SCAN made and undid 12 defects in it, to let it settle, and relaxed its atoms and its period. A real interface has many local structures, and this is only one model. Its faces' As was allowed to bond to the film's metal but not to O, which sets a large dipole. One As atom there is threefold. In HSE06 the film's bands, and probably its defects' levels with them, lie 1.1 eV lower against the channel than on a cation-terminated (001) face, and the barrier for electrons is 1.0 eV in place of 2.1.", "method": "Plane-wave PAW DFT in our DFT code, with waves that fade out about a cutoff of 510 eV and end at 561, the one k-point (¼, ¼, ¼) and 0.01 eV of Gaussian smearing. The meta-GGA r²SCAN and the screened hybrid HSE06 each relaxed all the atoms, at a fixed lattice. The learned potential PET-MAD, which knows no charge, relaxed 74 starts near this site and proposed 32 forms. Rough neutral single points, and then the relaxed states' orbitals, suggested which charges could be stable with the Fermi level between about -0.2 and 1.5 eV on HSE06's scale below. No charge past ±4 was tried, nor past ±2 in a cell that differs from the clean one only by an O atom or an added H. r²SCAN relaxed the likeliest forms, and some that were built by rule, with the charge +3, +2, +1, 0, −1, −2 or −3. In each charge that it held, it also relaxed any new form among the lowest two that another learned potential found from those forms and 32 or more distortions. That search had two rounds, whose starts and forms are counted together, repeats included. The second had more and other distortions, and handed up to twice as many forms to r²SCAN. HSE06 relaxed the lowest of them and further starts, with the charge +3, +2, +1, 0, −1, −2 or −3. Each charge's lowest state was then solved again, in every functional, with a free spin and a search for lower electronic states. A charge counts only if it stays at the defect. Its periodic images are removed by this study's own solution of Komsa and Pasquarello's model, with a Gaussian charge and a fitted dipole between layers of calculated permittivity, lined up at the far atoms. As a check, HSE06 relaxed each state again in a cell of twice the area, without that search. A layer's band edges are calculated apart, in the same functional on a k-mesh, and lined up by the potential at its inner atoms. They are the bulk material's, and lack a thin layer's confinement, though a monolayer's are those of the lone sheet. A crystal's have r²SCAN's shift from spin–orbit coupling, which nothing else has, and a glass's lie in the tails of its bands. No energy has vibrations or temperature.", "known_errors": "Against 10 measured levels of dangling bonds at Si and SiC under SiO₂, HSE06 was 0.58 eV off on average (28% of the gap). That failed our check, as it did no better between like cases than predicting no change. On Si its +1/0 levels were on average 0.31 eV too low (28%), and its 0/−1 levels 0.13 eV too high (12%). On SiC those of a C adatom over a second-layer C, which may not be the measured centre, were 2.01 eV too high (62%). Against 46 measured levels of main-group defects in bulk crystals, placed in the middle of such stacks' channels, HSE06 gave a value for 43, and was 0.13 eV off on average (7% of the gap). That missed our marks, but beat predicting no change between like cases. Against 24 measured levels of transition metals placed likewise, HSE06 was 0.18 eV off on average (13% of the gap). That passed our check. Against 9 measured levels in insulators, which are less surely assigned, HSE06 gave a value for 7, and was 0.54 eV off on average (8% of the insulator's calculated gap), mostly too low. That missed our marks, but beat predicting no change between like cases. Against 36 measured valence offsets at insulators, HSE06 was 0.73 eV off on average (36% of their size), mostly too low. That missed our marks, but beat predicting no change between like cases. HSE06's isotropic hyperfine couplings were a median of 22% from 9 measured ones. That missed our marks, but beat predicting no change between like cases. This stack's HSE06 barrier for holes from GaAs into amorphous HfO₂, as a mean over its interfaces, is 0.92 eV (38%) over the median of 3 laboratories' measurements, which span 0.8 eV. This stack's HSE06 barrier for electrons from the valence edge of GaAs into amorphous HfO₂, as a mean over its interfaces, is 1.04 eV (32%) under one laboratory's measurement. A 4×4 k-mesh moved r²SCAN's formation energies of seven defects by up to 0.03 eV (about 1%) in a stack on Si that is 12 Å wide, and a Si vacancy's by 0.18 eV (about 5%) in one of 11 Å. The search for forms had one round unless the method says two, and it can miss a lower one, above all in a glass. After one round, a harder search put some charge over 0.1 eV lower in r²SCAN in 18 of 70 random defects, by 0.55 eV on average (19% of those formation energies) and up to 1.3. After two, a third round did so in 8 of 50 others, by 0.47 eV on average (23% of those formation energies) and up to 1.0. A state with fewer than two unpaired electrons had our DFT code's light search for lower electronic states, and its standard one lowered none of 180 such states. In 139 defects, VASP's r²SCAN levels on the same structures differed by 0.02 eV on average (0.8% of the first layer's HSE06 gap).", "notes": ["In HSE06's charge +3 and +1 a neighbouring As has moved into the vacant site and left its own, which makes another defect. So a level between such a charge and another joins two different defects.", "In HSE06 these atoms have left their sites in the clean stack, by up to 1.7 Å: in charge +2, As6. The energies and levels of such a charge include that rearrangement.", "In charge 0 the atoms ended in different forms in HSE06 and r²SCAN, so part of their difference is one of structure.", "A cell of twice the area moves HSE06's energy of charge +3 by -0.53 eV and +2 by -0.32 eV, so the values aren't converged to better than that.", "In a cell of twice the area, charge +3 and +2 relaxed to other bonds, which is part of its change there.", "HSE06's charge −1 has opposed spins, and is a broken-symmetry state.", "At a level outside the gap of GaAs, one of the two charges would in time give its carrier to those bands. It stays at the defect here, since this thin cell's gap is wider or its own atoms hold it."], "conventions": "Edges, levels and orbitals count from each functional's own valence edge of GaAs, where that layer comes nearest to the defect. A formation energy has the Fermi level there, and exchanges atoms with α-Ga. A solid element has its r²SCAN structure, a dense k-mesh, and no spin unless it's Cr, Mn, Fe, Co or Ni. A hybrid's energy for a metal is a doubtful zero, as the program often warned there of an unstable state, and its search lowered Co and Ni by 0.1 to 0.3 eV an atom. Atoms keep their numbers in the clean stack. The near atoms' places count from the defect's centre, with z across the layers. Each is at its periodic image nearest that, so a bond may cross the cell's edge. An IAO charge is an atom's charge in our DFT code's intrinsic atomic orbitals. A distortion includes any shift of whole layers against each other, which so small a cell can exaggerate.", "the_site_in_the_clean_stack_in_HSE06": {"atoms": [{"atom": "Ga15", "bonds_angstrom": ["As 2.416", "As 2.418", "As 2.428", "As 2.441"], "bond_angles_degrees": [102.3, 105.3, 107.2, 112.8, 112.9, 115.2], "iao_charge": 0.08}], "distances_between_its_neighbours_angstrom": [3.78, 3.84, 3.9, 4.04, 4.05, 4.11]}, "band_edges_eV": {"HSE06": {"GaAs": {"valence": 0.0, "conduction": 1.25}, "amorphous HfO₂": {"valence": -3.14, "conduction": 2.41}}, "HISS": {"GaAs": {"valence": 0.0, "conduction": 1.62}, "amorphous HfO₂": {"valence": -3.57, "conduction": 2.79}}, "TASK": {"GaAs": {"valence": 0.0, "conduction": 1.56}, "amorphous HfO₂": {"valence": -2.78, "conduction": 2.54}}, "r²SCAN": {"GaAs": {"valence": 0.0, "conduction": 0.85}, "amorphous HfO₂": {"valence": -2.6, "conduction": 1.84}}, "G₀W₀ from HSE06, in the bulk crystal, on HSE06's scale, with no like correction to the defect's levels": {"known_error": "G₀W₀'s edges aren't shown to be better than the hybrids'. It has no vertex terms or vibrations, its gap of Si is 1.41 eV, or 26% over the 1.12 measured at room temperature, and a start from r²SCAN made seven crystals' gaps 6 to 15% narrower.", "GaAs": {"valence": -0.58, "conduction": 0.91}}}, "lowest held charges as the Fermi level rises through the gap of GaAs": {"HSE06": ["+3", "+1", "−2", "−3"], "HISS": ["+3", "+1", "−2", "−3"], "TASK": ["+1", "−1", "−2", "−3"], "r²SCAN": ["+1", "−2", "−3"]}, "charge_transition_levels": [{"charges": "+3/+2", "eV": {"HSE06": 0.43, "HISS": 0.67, "TASK": 0.24, "r²SCAN": 0.14}, "against GaAs": {"in the gap": ["HSE06", "HISS", "TASK", "r²SCAN"]}, "in_HSE06": {"both_charges_can_be_the_lowest": false, "mass_weighted_distortion_angstrom_root_u": 9.3, "note": "The two charges differ in their bonds, so the distortion and any relaxation energy include that rebonding, which may have a barrier.", "from the edges of GaAs, eV": {"over_valence": 0.43, "under_conduction": 0.82}, "from the edges of amorphous HfO₂, eV": {"over_valence": 3.57, "under_conduction": 1.98}, "at the fixed atoms of charge +3": {"vertical_level_eV": 1.01, "relaxation_energy_eV": 0.58}, "at the fixed atoms of charge +2": {"vertical_level_eV": -0.37}, "eV in a cell of twice the area": 0.64}}, {"charges": "+3/+1", "eV": {"HSE06": 0.12, "HISS": 0.33, "TASK": 0.0, "r²SCAN": -0.13}, "against GaAs": {"in the gap": ["HSE06", "HISS", "TASK"], "under the valence edge": ["r²SCAN"]}, "in_HSE06": {"both_charges_can_be_the_lowest": true, "mass_weighted_distortion_angstrom_root_u": 28.9, "note": "The two charges differ in their bonds, so the distortion and any relaxation energy include that rebonding, which may have a barrier.", "from the edges of GaAs, eV": {"over_valence": 0.12, "under_conduction": 1.13}, "from the edges of amorphous HfO₂, eV": {"over_valence": 3.26, "under_conduction": 2.3}, "eV in a cell of twice the area": 0.39}}, {"charges": "+2/+1", "eV": {"HSE06": -0.19, "HISS": -0.01, "TASK": -0.24, "r²SCAN": -0.41}, "against GaAs": {"under the valence edge": ["HSE06", "HISS", "TASK", "r²SCAN"]}, "in_HSE06": {"both_charges_can_be_the_lowest": false, "mass_weighted_distortion_angstrom_root_u": 27.1, "note": "The two charges differ in their bonds, so the distortion and any relaxation energy include that rebonding, which may have a barrier.", "from the edges of GaAs, eV": {"over_valence": -0.19, "under_conduction": 1.44}, "from the edges of amorphous HfO₂, eV": {"over_valence": 2.95, "under_conduction": 2.61}, "at the fixed atoms of charge +2": {"vertical_level_eV": 0.54, "relaxation_energy_eV": 0.73}, "eV in a cell of twice the area": 0.13}}, {"charges": "+1/0", "eV": {"HSE06": 0.84, "HISS": 1.03, "TASK": 0.52, "r²SCAN": 0.48}, "against GaAs": {"in the gap": ["HSE06", "HISS", "TASK", "r²SCAN"]}, "in_HSE06": {"both_charges_can_be_the_lowest": false, "mass_weighted_distortion_angstrom_root_u": 24.5, "note": "The two charges differ in their bonds, so the distortion and any relaxation energy include that rebonding, which may have a barrier.", "from the edges of GaAs, eV": {"over_valence": 0.84, "under_conduction": 0.41}, "from the edges of amorphous HfO₂, eV": {"over_valence": 3.98, "under_conduction": 1.57}, "at the fixed atoms of charge +1": {"vertical_level_eV": 1.34, "relaxation_energy_eV": 0.5}, "eV in a cell of twice the area": 0.88}}, {"charges": "+1/−2", "eV": {"HSE06": 0.44, "HISS": 0.59, "TASK": 0.25, "r²SCAN": 0.16}, "against GaAs": {"in the gap": ["HSE06", "HISS", "TASK", "r²SCAN"]}, "in_HSE06": {"both_charges_can_be_the_lowest": true, "mass_weighted_distortion_angstrom_root_u": 22.7, "note": "The two charges differ in their bonds, so the distortion and any relaxation energy include that rebonding, which may have a barrier.", "from the edges of GaAs, eV": {"over_valence": 0.44, "under_conduction": 0.81}, "from the edges of amorphous HfO₂, eV": {"over_valence": 3.58, "under_conduction": 1.98}, "eV in a cell of twice the area": 0.44}}, {"charges": "0/−1", "eV": {"HSE06": 0.14, "HISS": 0.16, "TASK": -0.03, "r²SCAN": -0.13}, "against GaAs": {"in the gap": ["HSE06", "HISS"], "under the valence edge": ["TASK", "r²SCAN"]}, "in_HSE06": {"both_charges_can_be_the_lowest": false, "mass_weighted_distortion_angstrom_root_u": 7.8, "note": "The two charges differ in their bonds, so the distortion and any relaxation energy include that rebonding, which may have a barrier.", "from the edges of GaAs, eV": {"over_valence": 0.14, "under_conduction": 1.11}, "from the edges of amorphous HfO₂, eV": {"over_valence": 3.28, "under_conduction": 2.28}, "at the fixed atoms of charge 0": {"vertical_level_eV": 0.74, "relaxation_energy_eV": 0.6}, "eV in a cell of twice the area": 0.13}}, {"charges": "−1/−2", "eV": {"HSE06": 0.33, "HISS": 0.59, "TASK": 0.26, "r²SCAN": 0.14}, "against GaAs": {"in the gap": ["HSE06", "HISS", "TASK", "r²SCAN"]}, "in_HSE06": {"both_charges_can_be_the_lowest": false, "mass_weighted_distortion_angstrom_root_u": 4.8, "from the edges of GaAs, eV": {"over_valence": 0.33, "under_conduction": 0.92}, "from the edges of amorphous HfO₂, eV": {"over_valence": 3.47, "under_conduction": 2.08}, "at the fixed atoms of charge −1": {"vertical_level_eV": 0.66, "relaxation_energy_eV": 0.33}, "at the fixed atoms of charge −2": {"vertical_level_eV": 0.15, "relaxation_energy_eV": 0.18}, "eV in a cell of twice the area": 0.3}}, {"charges": "−2/−3", "eV": {"HSE06": 0.64, "HISS": 0.86, "TASK": 0.57, "r²SCAN": 0.48}, "against GaAs": {"in the gap": ["HSE06", "HISS", "TASK", "r²SCAN"]}, "in_HSE06": {"both_charges_can_be_the_lowest": true, "mass_weighted_distortion_angstrom_root_u": 3.4, "from the edges of GaAs, eV": {"over_valence": 0.64, "under_conduction": 0.6}, "from the edges of amorphous HfO₂, eV": {"over_valence": 3.78, "under_conduction": 1.77}, "at the fixed atoms of charge −2": {"vertical_level_eV": 0.92, "relaxation_energy_eV": 0.28}, "at the fixed atoms of charge −3": {"vertical_level_eV": 0.45, "relaxation_energy_eV": 0.2}, "eV in a cell of twice the area": 0.61}}], "U = E(q+1) + E(q−1) − 2E(q), in eV, by q": {"+2": {"HSE06": -0.63, "HISS": -0.68, "TASK": -0.48, "r²SCAN": -0.55}, "+1": {"HSE06": 1.04, "HISS": 1.04, "TASK": 0.76, "r²SCAN": 0.89}, "0": {"HSE06": -0.7, "HISS": -0.87, "TASK": -0.54, "r²SCAN": -0.61}, "−1": {"HSE06": 0.19, "HISS": 0.43, "TASK": 0.29, "r²SCAN": 0.28}, "−2": {"HSE06": 0.31, "HISS": 0.27, "TASK": 0.31, "r²SCAN": 0.33}}, "charge_states": [{"charge": "+3", "formation_energy_eV": {"HSE06": 2.6, "HISS": 2.53, "r²SCAN": 3.36}, "in_HSE06": {"net_spin_moment_mu_B": 0, "atoms": [{"atom": "As6", "bonds_angstrom": {"As26": 2.475, "As23": 2.485, "As22": 2.487}, "bond_angles_degrees": [102.4, 102.6, 106.5], "iao_charge": 0.02, "iao_charge_in_the_clean_stack": -0.39}, {"atom": "As26", "bonds_angstrom": {"As6": 2.475, "Ga27": 2.483, "Ga30": 2.503, "Ga42": 2.513}, "bond_angles_degrees": [106.9, 106.9, 107.9, 109.9, 110.2, 115.0], "iao_charge": 0.02, "iao_charge_in_the_clean_stack": -0.08}, {"atom": "As22", "bonds_angstrom": {"Ga10": 2.482, "Ga36": 2.483, "As6": 2.487, "Ga13": 2.496}, "bond_angles_degrees": [102.2, 107.8, 109.4, 110.4, 111.4, 114.7], "iao_charge": -0.02, "iao_charge_in_the_clean_stack": -0.11}, {"atom": "As23", "bonds_angstrom": {"Ga11": 2.435, "As6": 2.485, "Ga33": 2.487, "Ga18": 2.511}, "bond_angles_degrees": [104.2, 106.7, 107.0, 110.6, 111.4, 116.2], "iao_charge": -0.02, "iao_charge_in_the_clean_stack": -0.1}, {"atom": "Ga4", "bonds_angstrom": {"O105": 1.879, "As3": 2.38, "As16": 2.39}, "bond_angles_degrees": [116.7, 117.3, 125.0], "iao_charge": 0.51, "iao_charge_in_the_clean_stack": 0.33}, {"atom": "Ga5", "bonds_angstrom": {"O106": 1.851, "As17": 2.339, "As1": 2.345}, "bond_angles_degrees": [97.2, 123.6, 138.7], "iao_charge": 0.47, "iao_charge_in_the_clean_stack": 0.31}, {"atom": "Hf152", "bonds_angstrom": {"O176": 1.893, "O155": 2.01, "O108": 2.06, "O109": 2.093, "O194": 2.192}, "iao_charge": 1.57, "iao_charge_in_the_clean_stack": 1.51}, {"atom": "Hf177", "bonds_angstrom": {"O106": 1.965, "O125": 1.982, "O155": 2.018, "O105": 2.061, "O194": 2.166}, "iao_charge": 1.56, "iao_charge_in_the_clean_stack": 1.47}], "distances_across_the_defect_angstrom": {"As6–As26": 2.48, "As6–As23": 2.48, "As6–As22": 2.49, "As26–As23": 3.87, "As26–As22": 3.87, "As22–As23": 3.98}, "new_bonds_angstrom": {"As6–As22": 2.49, "As6–As23": 2.48, "As6–As26": 2.48}, "broken_bonds_angstrom": {"Ga4–As6": 4.12, "Ga5–As6": 4.05, "As6–Hf152": 3.88, "As6–Hf177": 4.78, "O167–Hf205": 3.04}, "largest_move_of_a_host_atom_angstrom": {"within 5 Å": 1.97, "beyond": 0.51}, "localised_orbitals": [{"eV": 0.93, "spin": "both", "filling": 0.0, "share_on_the_near_atoms": 0.57, "largest_shares": {"As6": 0.13, "Ga5": 0.09, "As22": 0.09, "Ga4": 0.08}}, {"eV": 1.31, "spin": "both", "filling": 0.0, "share_on_the_near_atoms": 0.56, "largest_shares": {"As6": 0.17, "As26": 0.11, "Ga4": 0.06, "Hf152": 0.06}}, {"eV": 1.34, "spin": "both", "filling": 0.0, "share_on_the_near_atoms": 0.54, "largest_shares": {"As6": 0.15, "Ga5": 0.08, "Ga4": 0.07, "As23": 0.05}}], "included_correction_for_periodic_images_eV": 0.4, "near_atoms_angstrom": {"As6": [0.21, -0.04, -0.4], "As26": [1.46, -0.01, 1.74], "As22": [-1.27, 1.94, -0.19], "As23": [-1.25, -2.04, -0.13], "Ga42": [0.03, -0.02, 3.8], "Ga36": [-2.73, 1.95, 1.81], "Ga33": [-2.77, -2.03, 1.84], "Ga30": [2.9, 2.03, 1.7], "Ga27": [2.88, -2.05, 1.82], "Ga11": [-2.75, -2.08, -2.05], "Ga13": [0.11, 4.02, -0.28], "Ga10": [-2.6, 2.12, -2.28], "Ga18": [0.08, -4.17, -0.21], "O108": [-1.38, 1.57, -3.68], "Hf152": [-0.62, -0.27, -4.19], "O155": [1.02, 0.88, -4.15], "Ga5": [2.99, -2.62, -1.84], "O109": [-1.51, -2.08, -3.6], "Ga4": [3.04, 2.33, -2.21], "As3": [1.3, 3.94, -2.41], "As17": [4.42, -1.99, -0.1], "As16": [4.42, 2.03, -0.29], "As1": [1.39, -4.27, -2.28], "O106": [3.07, -1.91, -3.54], "Hf177": [2.66, -0.24, -4.5], "O194": [0.98, -1.52, -5.02], "O105": [3.57, 1.46, -3.79], "O176": [-0.91, -0.1, -6.05], "O125": [3.57, 0.19, -6.21]}}, "change of HSE06's formation energy in a cell of twice the area, eV": -0.53, "higher_forms_without_the_electronic_search": {"r²SCAN": [{"eV_higher": 0.41, "net_spin_moment_mu_B": 0, "new_bonds_angstrom": {"As6–As22": 2.41, "As22–As23": 2.47, "As22–As26": 2.45}, "broken_bonds_angstrom": {"Ga10–As22": 4.34, "Ga13–As22": 4.3, "As22–Ga36": 3.95}}, {"eV_higher": 1.1, "net_spin_moment_mu_B": 0, "new_bonds_angstrom": {"As6–As23": 2.48, "As6–As26": 2.52, "As20–As22": 2.62}, "broken_bonds_angstrom": {"Ga4–As6": 4.3, "As6–Hf152": 3.67, "As6–Hf177": 4.37, "Ga13–As20": 2.96, "O167–Hf205": 2.97}}, {"eV_higher": 1.38, "net_spin_moment_mu_B": 0, "new_bonds_angstrom": {"As6–As22": 2.49, "As6–As23": 2.41, "As6–As26": 2.47, "As23–Hf152": 3.16}, "broken_bonds_angstrom": {"Ga4–As6": 5.28, "Ga5–As6": 5.01, "As6–Hf152": 4.74, "As6–Hf177": 6.12, "As23–Ga33": 4.25}}]}}, {"charge": "+2", "formation_energy_eV": {"HSE06": 3.03, "HISS": 3.19, "r²SCAN": 3.5}, "in_HSE06": {"net_spin_moment_mu_B": 1, "atoms": [{"atom": "As6", "bonds_angstrom": {"As23": 2.456, "As26": 2.475, "Ga5": 2.81}, "bond_angles_degrees": [96.4, 99.1, 102.8], "iao_charge": -0.03, "iao_charge_in_the_clean_stack": -0.39}, {"atom": "As26", "bonds_angstrom": {"Ga27": 2.46, "As6": 2.475, "Ga30": 2.508, "Ga42": 2.534}, "bond_angles_degrees": [100.5, 107.6, 108.2, 109.3, 111.0, 120.0], "iao_charge": 0.03, "iao_charge_in_the_clean_stack": -0.08}, {"atom": "As22", "bonds_angstrom": {"Ga13": 2.435, "Ga10": 2.44, "Ga36": 2.462}, "bond_angles_degrees": [102.1, 107.8, 108.3], "iao_charge": -0.11, "iao_charge_in_the_clean_stack": -0.11}, {"atom": "As23", "bonds_angstrom": {"Ga11": 2.428, "As6": 2.456, "Ga18": 2.461, "Ga33": 2.505}, "bond_angles_degrees": [101.5, 104.1, 107.1, 109.0, 112.1, 122.5], "iao_charge": 0.0, "iao_charge_in_the_clean_stack": -0.1}, {"atom": "Ga4", "bonds_angstrom": {"O105": 1.883, "As3": 2.38, "As16": 2.392}, "bond_angles_degrees": [115.6, 116.9, 126.5], "iao_charge": 0.51, "iao_charge_in_the_clean_stack": 0.33}, {"atom": "Hf152", "bonds_angstrom": {"O176": 1.903, "O155": 1.999, "O108": 2.046, "O109": 2.082, "O194": 2.227}, "iao_charge": 1.57, "iao_charge_in_the_clean_stack": 1.51}, {"atom": "Hf177", "bonds_angstrom": {"O106": 1.947, "O125": 2.012, "O155": 2.015, "O105": 2.067, "O194": 2.163}, "iao_charge": 1.55, "iao_charge_in_the_clean_stack": 1.47}, {"atom": "O167", "bonds_angstrom": {"Hf127": 1.923, "Hf200": 1.949}, "bond_angles_degrees": [153.1], "iao_charge": -0.7, "iao_charge_in_the_clean_stack": -0.76}], "distances_across_the_defect_angstrom": {"As6–As23": 2.46, "As6–As26": 2.48, "As6–As22": 2.97, "As26–As23": 3.85, "As26–As22": 3.93, "As22–As23": 4.07}, "new_bonds_angstrom": {"As6–As23": 2.46, "As6–As26": 2.48}, "broken_bonds_angstrom": {"Ga4–As6": 4.11, "As6–Hf152": 3.79, "As6–Hf177": 4.43, "O167–Hf205": 3.19}, "largest_move_of_a_host_atom_angstrom": {"within 5 Å": 1.68, "beyond": 0.6}, "hirshfeld_spins": {"As22": 0.33, "As6": 0.16, "Ga5": 0.1}, "hyperfine_couplings_MHz": [{"atom": "As22", "isotope": "As-75", "isotropic": 511.3, "principal_values": [390.0, 393.0, 750.9]}, {"atom": "As6", "isotope": "As-75", "isotropic": 581.2, "principal_values": [530.5, 546.5, 666.5]}, {"atom": "Ga5", "isotope": "Ga-69", "isotropic": 246.3, "principal_values": [213.6, 215.8, 309.5]}, {"atom": "As17", "isotope": "As-75", "isotropic": 32.8, "principal_values": [18.2, 19.5, 60.8]}], "localised_orbitals": [{"eV": -0.34, "spin": "up", "filling": 1.0, "share_on_the_near_atoms": 0.36, "largest_shares": {"As22": 0.14, "As6": 0.08, "Ga5": 0.04, "As31": 0.04}}, {"eV": 0.47, "spin": "down", "filling": 0.0, "share_on_the_near_atoms": 0.67, "largest_shares": {"As22": 0.27, "As6": 0.14, "Ga5": 0.11, "Ga36": 0.04}}, {"eV": 1.28, "spin": "up", "filling": 0.0, "share_on_the_near_atoms": 0.54, "largest_shares": {"As6": 0.15, "Ga4": 0.1, "As26": 0.09, "As23": 0.07}}, {"eV": 1.31, "spin": "down", "filling": 0.0, "share_on_the_near_atoms": 0.53, "largest_shares": {"As6": 0.15, "Ga4": 0.1, "As26": 0.09, "As23": 0.07}}], "included_correction_for_periodic_images_eV": 0.13, "near_atoms_angstrom": {"As6": [0.55, -0.47, -0.57], "As22": [-1.22, 1.9, -0.26], "As26": [1.54, -0.13, 1.67], "As23": [-1.18, -2.16, -0.15], "Ga5": [2.46, -2.23, -1.64], "Ga42": [0.05, -0.06, 3.72], "Ga36": [-2.69, 1.95, 1.71], "Ga33": [-2.74, -2.03, 1.81], "Ga30": [2.91, 1.98, 1.66], "Ga13": [0.09, 3.96, -0.3], "Ga11": [-2.73, -2.08, -2.01], "Ga10": [-2.62, 2.15, -2.25], "Ga27": [2.98, -2.11, 1.83], "Hf152": [-0.66, -0.24, -4.16], "O155": [1.0, 0.88, -4.03], "O108": [-1.42, 1.61, -3.71], "Ga18": [0.04, -4.3, -0.21], "O109": [-1.51, -2.05, -3.59], "Ga4": [3.04, 2.36, -2.22], "As3": [1.32, 3.99, -2.42], "As16": [4.43, 2.0, -0.31], "O106": [2.96, -1.86, -3.47], "Hf177": [2.63, -0.22, -4.47], "O194": [0.96, -1.48, -5.04], "O105": [3.57, 1.49, -3.79], "Hf127": [0.02, 2.87, -4.76], "O176": [-0.9, -0.06, -6.04], "O167": [1.8, 3.04, -5.46], "O125": [3.57, 0.2, -6.2], "Hf200": [3.64, 2.46, -5.69]}}, "change of HSE06's formation energy in a cell of twice the area, eV": -0.32, "higher_forms_without_the_electronic_search": {"HSE06": [{"eV_higher": 0.06, "net_spin_moment_mu_B": 1, "new_bonds_angstrom": {"As6–As22": 2.49, "As6–As23": 2.5, "As6–As26": 2.49}, "broken_bonds_angstrom": {"Ga4–As6": 3.63, "Ga5–As6": 4.02, "As6–Hf152": 3.86, "As6–Hf177": 4.8}}], "r²SCAN": [{"eV_higher": 0.04, "net_spin_moment_mu_B": 1, "new_bonds_angstrom": {"As6–As22": 2.5, "As6–As23": 2.52, "As6–As26": 2.5}, "broken_bonds_angstrom": {"Ga4–As6": 3.61, "Ga5–As6": 4.01, "As6–Hf152": 3.83, "As6–Hf177": 4.79}}]}}, {"charge": "+1", "formation_energy_eV": {"HSE06": 2.84, "HISS": 3.18, "r²SCAN": 3.09}, "in_HSE06": {"net_spin_moment_mu_B": 0, "atoms": [{"atom": "As6", "bonds_angstrom": {"As22": 2.414, "Ga5": 2.48, "Ga4": 2.539, "Hf152": 2.885, "Hf177": 3.054}, "iao_charge": -0.31, "iao_charge_in_the_clean_stack": -0.39}, {"atom": "As26", "bonds_angstrom": {"As22": 2.443, "Ga27": 2.467, "Ga42": 2.475, "Ga30": 2.514}, "bond_angles_degrees": [99.9, 104.8, 111.7, 111.8, 112.0, 116.0], "iao_charge": 0.0, "iao_charge_in_the_clean_stack": -0.08}, {"atom": "As22", "bonds_angstrom": {"As6": 2.414, "As26": 2.443, "As23": 2.462}, "bond_angles_degrees": [97.0, 98.9, 106.9], "iao_charge": 0.16, "iao_charge_in_the_clean_stack": -0.11}, {"atom": "As23", "bonds_angstrom": {"Ga11": 2.451, "Ga33": 2.461, "As22": 2.462, "Ga18": 2.479}, "bond_angles_degrees": [101.4, 104.0, 104.3, 110.7, 113.4, 121.3], "iao_charge": -0.03, "iao_charge_in_the_clean_stack": -0.1}, {"atom": "Ga10", "bonds_angstrom": {"O108": 2.055, "As9": 2.532, "As12": 2.622, "Ga13": 2.63}, "bond_angles_degrees": [88.4, 91.8, 104.9, 109.4, 114.1, 143.8], "iao_charge": 0.22, "iao_charge_in_the_clean_stack": 0.3}, {"atom": "Ga13", "bonds_angstrom": {"As3": 2.446, "As20": 2.505, "Ga10": 2.63, "As25": 2.633}, "bond_angles_degrees": [95.8, 96.5, 101.8, 105.1, 105.9, 147.0], "iao_charge": -0.04, "iao_charge_in_the_clean_stack": 0.08}, {"atom": "Ga36", "bonds_angstrom": {"As47": 2.395, "As31": 2.397, "As32": 2.407}, "bond_angles_degrees": [115.5, 116.9, 120.7], "iao_charge": 0.21, "iao_charge_in_the_clean_stack": 0.07}], "distances_across_the_defect_angstrom": {"As6–As22": 2.41, "As26–As22": 2.44, "As22–As23": 2.46, "As6–As23": 3.65, "As6–As26": 3.69, "As26–As23": 3.94}, "new_bonds_angstrom": {"As6–As22": 2.41, "Ga10–Ga13": 2.63, "As22–As23": 2.46, "As22–As26": 2.44}, "broken_bonds_angstrom": {"Ga10–As22": 3.7, "Ga13–As22": 3.82, "As22–Ga36": 3.95}, "largest_move_of_a_host_atom_angstrom": {"within 5 Å": 2.33, "beyond": 0.68}, "localised_orbitals": [{"eV": 1.31, "spin": "both", "filling": 0.0, "share_on_the_near_atoms": 0.52, "largest_shares": {"Ga36": 0.25, "As22": 0.07, "As6": 0.05}}], "included_correction_for_periodic_images_eV": 0.05, "near_atoms_angstrom": {"As22": [-0.14, 0.05, 0.08], "As6": [1.29, -0.16, -1.86], "As26": [1.56, -0.13, 1.82], "As23": [-1.21, -2.16, -0.11], "Ga10": [-2.12, 2.48, -1.9], "Ga42": [0.1, -0.12, 3.83], "Ga13": [-0.28, 3.81, -0.57], "Ga30": [2.89, 1.99, 1.63], "Ga11": [-2.69, -1.96, -2.05], "Ga33": [-2.74, -2.13, 1.82], "Ga4": [2.69, 1.95, -2.11], "Ga5": [2.7, -2.19, -1.86], "Ga27": [2.99, -2.13, 1.75], "As12": [-3.61, 0.32, -1.86], "O108": [-1.14, 1.71, -3.53], "Ga36": [-2.94, 1.94, 2.1], "Hf152": [-0.52, -0.16, -4.11], "Ga18": [0.14, -4.24, -0.25], "As25": [1.31, 3.88, 1.53], "As47": [-1.26, 1.93, 3.8], "As32": [-4.16, -0.11, 1.77], "As3": [1.32, 3.93, -2.42], "Hf177": [2.66, -0.23, -4.59], "As31": [-4.15, 3.95, 1.59], "As20": [-1.47, -6.01, -0.55], "As9": [-4.06, 3.9, -2.68]}}, "change of HSE06's formation energy in a cell of twice the area, eV": 0.01, "higher_forms_without_the_electronic_search": {"r²SCAN": [{"eV_higher": 0.03, "net_spin_moment_mu_B": 0, "new_bonds_angstrom": {"As6–As23": 2.42, "Ga11–Ga18": 2.66, "As22–As23": 2.47, "As23–As26": 2.45}, "broken_bonds_angstrom": {"Ga11–As23": 3.63, "Ga18–As23": 3.88, "As23–Ga33": 3.95}}, {"eV_higher": 0.34, "net_spin_moment_mu_B": 0, "new_bonds_angstrom": {"As6–As23": 2.48, "As6–As26": 2.54}, "broken_bonds_angstrom": {"Ga4–As6": 3.97, "As6–Hf152": 3.57, "As6–Hf177": 4.17}}, {"eV_higher": 0.4, "net_spin_moment_mu_B": 0, "new_bonds_angstrom": {"As6–As22": 2.49, "As6–As23": 2.51, "As6–As26": 2.5}, "broken_bonds_angstrom": {"Ga4–As6": 4.03, "Ga5–As6": 3.39, "As6–Hf152": 3.8, "As6–Hf177": 4.84}}, {"eV_higher": 0.43, "net_spin_moment_mu_B": 0, "new_bonds_angstrom": {"As6–As22": 2.53, "As6–As26": 2.56}, "broken_bonds_angstrom": {"Ga5–As6": 3.75, "As6–Hf152": 3.58, "As6–Hf177": 4.08}}, {"eV_higher": 1.11, "net_spin_moment_mu_B": 0, "new_bonds_angstrom": {"As20–As23": 2.58}, "broken_bonds_angstrom": {"Ga13–As20": 3.73}}]}}, {"charge": "0", "formation_energy_eV": {"HSE06": 3.68, "HISS": 4.21, "r²SCAN": 3.56}, "in_HSE06": {"net_spin_moment_mu_B": 1, "atoms": [{"atom": "As6", "bonds_angstrom": {"Ga4": 2.542, "Ga5": 2.571, "As26": 2.624, "Hf152": 3.285}, "bond_angles_degrees": [94.6, 96.2, 98.5, 101.4, 105.0, 154.0], "iao_charge": -0.22, "iao_charge_in_the_clean_stack": -0.39}, {"atom": "As26", "bonds_angstrom": {"Ga27": 2.488, "Ga30": 2.488, "As6": 2.624, "Ga42": 2.702}, "bond_angles_degrees": [99.7, 101.4, 103.4, 103.9, 109.1, 137.6], "iao_charge": 0.04, "iao_charge_in_the_clean_stack": -0.08}, {"atom": "As22", "bonds_angstrom": {"Ga10": 2.417, "Ga13": 2.426, "Ga36": 2.439}, "bond_angles_degrees": [103.3, 108.4, 113.1], "iao_charge": -0.07, "iao_charge_in_the_clean_stack": -0.11}, {"atom": "As23", "bonds_angstrom": {"Ga11": 2.38, "Ga33": 2.412, "Ga18": 2.429}, "bond_angles_degrees": [97.9, 100.3, 103.5], "iao_charge": -0.23, "iao_charge_in_the_clean_stack": -0.1}, {"atom": "Hf177", "bonds_angstrom": {"O106": 1.968, "O125": 1.981, "O105": 2.044, "O155": 2.07, "O194": 2.172}, "iao_charge": 1.51, "iao_charge_in_the_clean_stack": 1.47}], "distances_across_the_defect_angstrom": {"As6–As26": 2.62, "As6–As23": 3.25, "As6–As22": 3.37, "As26–As23": 3.63, "As26–As22": 3.77, "As22–As23": 3.91}, "new_bonds_angstrom": {"As6–As26": 2.62}, "broken_bonds_angstrom": {"As6–Hf177": 3.51}, "largest_move_of_a_host_atom_angstrom": {"within 5 Å": 0.69, "beyond": 0.24}, "hirshfeld_spins": {"As22": 0.45}, "hyperfine_couplings_MHz": [{"atom": "As22", "isotope": "As-75", "isotropic": 284.7, "principal_values": [118.6, 120.0, 615.6]}, {"atom": "As6", "isotope": "As-75", "isotropic": 195.5, "principal_values": [179.6, 183.8, 223.1]}, {"atom": "As31", "isotope": "As-75", "isotropic": 11.3, "principal_values": [-13.4, -11.8, 59.1]}, {"atom": "As20", "isotope": "As-75", "isotropic": 6.3, "principal_values": [-17.7, -17.0, 53.6]}], "localised_orbitals": [{"eV": -0.26, "spin": "up", "filling": 1.0, "share_on_the_near_atoms": 0.36, "largest_shares": {"As23": 0.16, "As6": 0.06, "As20": 0.03, "As35": 0.03}}, {"eV": -0.22, "spin": "down", "filling": 1.0, "share_on_the_near_atoms": 0.34, "largest_shares": {"As23": 0.15, "As6": 0.05, "As20": 0.03, "As35": 0.03}}, {"eV": 0.65, "spin": "down", "filling": 0.0, "share_on_the_near_atoms": 0.66, "largest_shares": {"As22": 0.38}}, {"eV": 1.02, "spin": "up", "filling": 0.0, "share_on_the_near_atoms": 0.62, "largest_shares": {"As26": 0.2, "As6": 0.19, "Ga42": 0.1, "Hf152": 0.06}}, {"eV": 1.04, "spin": "down", "filling": 0.0, "share_on_the_near_atoms": 0.62, "largest_shares": {"As26": 0.2, "As6": 0.19, "Ga42": 0.1, "Hf152": 0.06}}], "included_correction_for_periodic_images_eV": -0.01, "near_atoms_angstrom": {"As6": [1.22, 0.01, -1.31], "As26": [1.58, 0.02, 1.29], "As23": [-1.16, -1.88, -0.16], "As22": [-1.24, 2.03, -0.22], "Ga42": [0.04, -0.04, 3.51], "Ga36": [-2.72, 1.96, 1.72], "Ga5": [2.6, -2.11, -1.78], "Ga33": [-2.73, -2.1, 1.65], "Ga4": [2.73, 1.94, -2.02], "Ga11": [-2.7, -2.11, -1.96], "Ga27": [2.96, -2.02, 1.68], "Ga30": [3.0, 2.04, 1.59], "Ga10": [-2.59, 2.16, -2.22], "Ga18": [-0.08, -4.05, -0.24], "Ga13": [0.1, 4.05, -0.32], "Hf152": [-0.58, -0.23, -4.05], "O108": [-1.3, 1.64, -3.62], "O155": [1.03, 1.0, -4.51], "O106": [3.12, -1.97, -3.64], "Hf177": [2.68, -0.25, -4.49], "O194": [0.96, -1.5, -4.94], "O105": [3.5, 1.49, -3.82], "O125": [3.59, 0.09, -6.22]}}, "change of HSE06's formation energy in a cell of twice the area, eV": 0.05, "higher_forms_without_the_electronic_search": {"HSE06": [{"eV_higher": 0.16, "net_spin_moment_mu_B": 1}], "r²SCAN": [{"eV_higher": 0.02, "net_spin_moment_mu_B": 3}, {"eV_higher": 0.12, "net_spin_moment_mu_B": 1, "new_bonds_angstrom": {"As6–As22": 2.48, "Ga10–Ga13": 2.61, "As22–As23": 2.48, "As22–As26": 2.46}, "broken_bonds_angstrom": {"Ga10–As22": 3.64, "Ga13–As22": 3.77, "As22–Ga36": 3.42}}, {"eV_higher": 0.26, "net_spin_moment_mu_B": 1, "new_bonds_angstrom": {"As6–As23": 2.51}, "broken_bonds_angstrom": {"Ga4–As6": 3.75, "As6–Hf177": 3.76}}, {"eV_higher": 0.31, "net_spin_moment_mu_B": 1, "new_bonds_angstrom": {"As20–As23": 2.58}, "broken_bonds_angstrom": {"Ga13–As20": 3.71}}]}}, {"charge": "−1", "formation_energy_eV": {"HSE06": 3.82, "HISS": 4.37, "r²SCAN": 3.43}, "in_HSE06": {"net_spin_moment_mu_B": 0, "atoms": [{"atom": "As6", "bonds_angstrom": {"Ga5": 2.443, "Ga4": 2.463, "Hf152": 2.842, "Hf177": 2.91}, "bond_angles_degrees": [66.3, 71.3, 71.7, 107.1, 108.6, 110.4], "iao_charge": -0.46, "iao_charge_in_the_clean_stack": -0.39}, {"atom": "As26", "bonds_angstrom": {"Ga27": 2.454, "Ga42": 2.469, "Ga30": 2.47}, "bond_angles_degrees": [108.6, 110.9, 111.8], "iao_charge": 0.01, "iao_charge_in_the_clean_stack": -0.08}, {"atom": "As22", "bonds_angstrom": {"Ga10": 2.422, "Ga13": 2.435, "Ga36": 2.441}, "bond_angles_degrees": [101.9, 109.2, 113.7], "iao_charge": -0.05, "iao_charge_in_the_clean_stack": -0.11}, {"atom": "As23", "bonds_angstrom": {"Ga11": 2.402, "Ga33": 2.421, "Ga18": 2.445}, "bond_angles_degrees": [97.3, 99.0, 103.2], "iao_charge": -0.21, "iao_charge_in_the_clean_stack": -0.1}], "distances_across_the_defect_angstrom": {"As6–As23": 3.42, "As6–As26": 3.57, "As6–As22": 3.66, "As26–As23": 3.71, "As22–As23": 3.84, "As26–As22": 3.93}, "largest_move_of_a_host_atom_angstrom": {"within 5 Å": 0.31, "beyond": 0.11}, "hirshfeld_spins": {"As26": 0.52, "As22": -0.48}, "localised_orbitals": [{"eV": -0.23, "spin": "down", "filling": 1.0, "share_on_the_near_atoms": 0.48, "largest_shares": {"As23": 0.21, "As6": 0.09, "As20": 0.04, "Ga33": 0.04}}, {"eV": -0.19, "spin": "up", "filling": 1.0, "share_on_the_near_atoms": 0.36, "largest_shares": {"As23": 0.16, "As6": 0.04, "As20": 0.04, "As35": 0.03}}, {"eV": 0.68, "spin": "up", "filling": 0.0, "share_on_the_near_atoms": 0.67, "largest_shares": {"As22": 0.42}}, {"eV": 0.7, "spin": "down", "filling": 0.0, "share_on_the_near_atoms": 0.67, "largest_shares": {"As26": 0.44}}], "included_correction_for_periodic_images_eV": 0.06, "near_atoms_angstrom": {"As23": [-1.1, -1.82, -0.13], "As6": [1.29, -0.07, -1.84], "As26": [1.55, -0.01, 1.72], "As22": [-1.22, 2.02, -0.18], "Ga42": [0.09, -0.04, 3.72], "Ga36": [-2.71, 1.95, 1.75], "Ga33": [-2.7, -2.08, 1.67], "Ga5": [2.64, -2.1, -1.88], "Ga11": [-2.65, -2.06, -1.95], "Ga30": [2.95, 2.02, 1.65], "Ga4": [2.72, 1.92, -2.12], "Ga27": [2.94, -2.03, 1.74], "Ga10": [-2.55, 2.15, -2.21], "Ga18": [-0.03, -4.02, -0.25], "Ga13": [0.12, 4.05, -0.32], "Hf152": [-0.5, -0.21, -4.05], "O108": [-1.24, 1.66, -3.61], "Hf177": [2.63, -0.23, -4.42]}}, "change of HSE06's formation energy in a cell of twice the area, eV": 0.04, "higher_forms_without_the_electronic_search": {"HSE06": [{"eV_higher": 0.04, "net_spin_moment_mu_B": 0}], "r²SCAN": [{"eV_higher": 0.01, "net_spin_moment_mu_B": 2}, {"eV_higher": 0.37, "net_spin_moment_mu_B": 0, "new_bonds_angstrom": {"As6–As26": 2.74}}, {"eV_higher": 0.41, "net_spin_moment_mu_B": 0, "new_bonds_angstrom": {"As20–As22": 2.7}}, {"eV_higher": 0.53, "net_spin_moment_mu_B": 0, "new_bonds_angstrom": {"Ga10–Ga13": 2.64, "As22–As23": 2.54, "As22–As26": 2.53}, "broken_bonds_angstrom": {"Ga10–As22": 3.3, "Ga13–As22": 3.54}}]}}, {"charge": "−2", "formation_energy_eV": {"HSE06": 4.15, "HISS": 4.95, "r²SCAN": 3.57}, "in_HSE06": {"net_spin_moment_mu_B": 1, "atoms": [{"atom": "As6", "bonds_angstrom": {"Ga5": 2.43, "Ga4": 2.459, "Hf152": 2.786, "Hf177": 2.819}, "bond_angles_degrees": [67.9, 72.9, 73.1, 109.0, 110.5, 111.1], "iao_charge": -0.43, "iao_charge_in_the_clean_stack": -0.39}, {"atom": "As26", "bonds_angstrom": {"Ga42": 2.432, "Ga30": 2.444, "Ga27": 2.471}, "bond_angles_degrees": [101.4, 103.0, 105.4], "iao_charge": -0.14, "iao_charge_in_the_clean_stack": -0.08}, {"atom": "As22", "bonds_angstrom": {"Ga13": 2.426, "Ga36": 2.433, "Ga10": 2.434}, "bond_angles_degrees": [98.5, 105.9, 110.9], "iao_charge": -0.08, "iao_charge_in_the_clean_stack": -0.11}, {"atom": "As23", "bonds_angstrom": {"Ga11": 2.39, "Ga33": 2.427, "Ga18": 2.438}, "bond_angles_degrees": [97.6, 99.4, 102.7], "iao_charge": -0.2, "iao_charge_in_the_clean_stack": -0.1}], "distances_across_the_defect_angstrom": {"As6–As23": 3.44, "As6–As26": 3.46, "As26–As22": 3.48, "As26–As23": 3.55, "As6–As22": 3.65, "As22–As23": 3.74}, "largest_move_of_a_host_atom_angstrom": {"within 5 Å": 0.39, "beyond": 0.12}, "hirshfeld_spins": {"As22": 0.36, "As26": 0.12, "As9": 0.08}, "hyperfine_couplings_MHz": [{"atom": "As22", "isotope": "As-75", "isotropic": 425.9, "principal_values": [293.6, 297.0, 687.1]}, {"atom": "As26", "isotope": "As-75", "isotropic": 295.7, "principal_values": [254.9, 258.3, 374.0]}, {"atom": "Ga10", "isotope": "Ga-69", "isotropic": -106.5, "principal_values": [-119.6, -116.5, -83.4]}, {"atom": "As9", "isotope": "As-75", "isotropic": -21.6, "principal_values": [-53.3, -51.3, 39.8]}], "localised_orbitals": [{"eV": -0.03, "spin": "down", "filling": 1.0, "share_on_the_near_atoms": 0.36, "largest_shares": {"As23": 0.11, "As6": 0.09, "As26": 0.03, "Ga33": 0.03}}, {"eV": -0.02, "spin": "up", "filling": 1.0, "share_on_the_near_atoms": 0.46, "largest_shares": {"As23": 0.15, "As26": 0.1, "As20": 0.04, "As22": 0.04}}, {"eV": 0.12, "spin": "down", "filling": 1.0, "share_on_the_near_atoms": 0.6, "largest_shares": {"As26": 0.2, "As23": 0.13, "As22": 0.06, "As20": 0.04}}, {"eV": 0.19, "spin": "up", "filling": 1.0, "share_on_the_near_atoms": 0.44, "largest_shares": {"As26": 0.15, "As22": 0.1, "As9": 0.04, "As38": 0.04}}, {"eV": 0.83, "spin": "down", "filling": 0.0, "share_on_the_near_atoms": 0.63, "largest_shares": {"As22": 0.31, "As26": 0.1, "As9": 0.07}}], "included_correction_for_periodic_images_eV": 0.23, "near_atoms_angstrom": {"As26": [1.33, 0.08, 1.54], "As23": [-1.12, -1.81, -0.18], "As22": [-1.12, 1.93, -0.11], "As6": [1.31, -0.1, -1.92], "Ga42": [0.17, 0.01, 3.68], "Ga33": [-2.69, -2.04, 1.66], "Ga36": [-2.69, 1.99, 1.76], "Ga27": [2.82, -1.88, 1.73], "Ga30": [2.88, 1.97, 1.7], "Ga10": [-2.48, 2.11, -2.12], "Ga5": [2.66, -2.12, -1.89], "Ga4": [2.72, 1.91, -2.11], "Ga11": [-2.7, -2.09, -1.96], "Ga18": [-0.05, -4.0, -0.25], "Ga13": [0.09, 4.02, -0.29], "Hf152": [-0.49, -0.23, -4.04], "O108": [-1.21, 1.64, -3.59], "Hf177": [2.62, -0.25, -4.41]}}, "change of HSE06's formation energy in a cell of twice the area, eV": 0.0}, {"charge": "−3", "formation_energy_eV": {"HSE06": 4.8, "HISS": 5.81, "r²SCAN": 4.05}, "in_HSE06": {"net_spin_moment_mu_B": 0, "atoms": [{"atom": "As6", "bonds_angstrom": {"Ga5": 2.424, "Ga4": 2.46, "Hf152": 2.778, "Hf177": 2.79}, "bond_angles_degrees": [68.5, 73.4, 73.6, 110.1, 110.3, 111.8], "iao_charge": -0.41, "iao_charge_in_the_clean_stack": -0.39}, {"atom": "As26", "bonds_angstrom": {"Ga42": 2.423, "Ga27": 2.424, "Ga30": 2.441}, "bond_angles_degrees": [102.0, 103.4, 103.6], "iao_charge": -0.17, "iao_charge_in_the_clean_stack": -0.08}, {"atom": "As22", "bonds_angstrom": {"Ga10": 2.402, "Ga13": 2.415, "Ga36": 2.42}, "bond_angles_degrees": [94.0, 100.7, 103.9], "iao_charge": -0.21, "iao_charge_in_the_clean_stack": -0.11}, {"atom": "As23", "bonds_angstrom": {"Ga11": 2.393, "Ga33": 2.43, "Ga18": 2.433}, "bond_angles_degrees": [96.8, 99.7, 102.2], "iao_charge": -0.19, "iao_charge_in_the_clean_stack": -0.1}], "distances_across_the_defect_angstrom": {"As6–As23": 3.44, "As6–As26": 3.46, "As26–As22": 3.49, "As26–As23": 3.51, "As6–As22": 3.53, "As22–As23": 3.59}, "largest_move_of_a_host_atom_angstrom": {"within 5 Å": 0.38, "beyond": 0.14}, "localised_orbitals": [{"eV": 0.13, "spin": "both", "filling": 1.0, "share_on_the_near_atoms": 0.42, "largest_shares": {"As23": 0.11, "As6": 0.11, "As26": 0.05, "Ga33": 0.03}}, {"eV": 0.3, "spin": "both", "filling": 1.0, "share_on_the_near_atoms": 0.6, "largest_shares": {"As23": 0.15, "As26": 0.15, "As22": 0.07, "As20": 0.04}}, {"eV": 0.52, "spin": "both", "filling": 1.0, "share_on_the_near_atoms": 0.52, "largest_shares": {"As22": 0.17, "As26": 0.13, "As9": 0.05, "As31": 0.04}}], "included_correction_for_periodic_images_eV": 0.52, "near_atoms_angstrom": {"As26": [1.37, 0.0, 1.53], "As22": [-1.09, 1.8, -0.18], "As23": [-1.12, -1.79, -0.18], "As6": [1.32, -0.11, -1.92], "Ga42": [0.19, 0.0, 3.65], "Ga36": [-2.66, 2.03, 1.65], "Ga33": [-2.69, -2.02, 1.65], "Ga30": [2.86, 1.92, 1.7], "Ga27": [2.86, -1.9, 1.79], "Ga5": [2.67, -2.12, -1.88], "Ga11": [-2.71, -2.05, -1.95], "Ga4": [2.71, 1.92, -2.1], "Ga10": [-2.52, 2.22, -2.06], "Ga13": [-0.02, 3.96, -0.3], "Ga18": [-0.07, -3.99, -0.25], "Hf152": [-0.5, -0.2, -4.02], "O108": [-1.21, 1.66, -3.6], "Hf177": [2.61, -0.25, -4.39]}}, "change of HSE06's formation energy in a cell of twice the area, eV": -0.03}], "to_add_to_HSE06's_formation_energies_eV": {"with Ga from GaAs that is in equilibrium with the element As": -0.93}, "agreement_of_the_functionals": {"formation_energies_of_one_sign": "7 of 7"}, "run_times": ["r²SCAN relaxation in our DFT code, 19 runs (216 to 217 atoms): 143 to 1,748 s each on 16 vCPUs (AMD EPYC, AMD EPYC 9755, Intel Xeon, Intel Xeon 6975P-C).", "search of the defect's forms with the learned potential PET-MAD, 2 runs (216 atoms): 240 to 333 s each on 16 vCPUs (AMD EPYC, Intel Xeon).", "r²SCAN single point with a search for lower states in our DFT code, 8 runs (216 to 217 atoms): 193 to 484 s each on 32 vCPUs (AMD EPYC, Intel Xeon).", "r²SCAN rough single points on the proposed forms in our DFT code, 8 runs (216 atoms): 157 to 644 s each on 16 vCPUs (AMD EPYC, Intel Xeon, Intel Xeon Platinum 8488C).", "r²SCAN relaxation in our DFT code, 19 runs (216 atoms): 197 to 1,368 s each on 32 vCPUs (AMD EPYC, AMD EPYC 9755, Intel Xeon).", "relaxations with a learned potential, and not DFT, 14 runs (216 atoms): 3 to 8 s each on one shared H100.", "r²SCAN relaxation in our DFT code, 38 runs (216 to 217 atoms): 14 to 78 s each on one H100.", "HSE06 relaxation in our DFT code (217 atoms): 416 s on 32 vCPUs (AMD EPYC).", "HSE06 single point with a search for lower states in our DFT code, 17 runs (216 to 217 atoms): 67 to 180 s each on one H100.", "HSE06 relaxation in our DFT code, 19 runs (216 to 433 atoms): 20 to 348 s each on one H100.", "HISS single point with a search for lower states in our DFT code, 7 runs (216 atoms): 84 to 127 s each on one H100.", "HISS single point with a search for lower states in our DFT code (217 atoms): 97 s on one H200.", "TASK single point with a search for lower states in our DFT code, 7 runs (216 atoms): 20 to 35 s each on one H100.", "TASK single point with a search for lower states in our DFT code (217 atoms): 24 s on one H200.", "HSE06 relaxation in our DFT code (434 atoms): 2,775 s on 60 vCPUs (AMD EPYC)."]}